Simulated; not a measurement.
{"formula": "Cs3CaCd2Br9", "space_group": "P-3m1", "property": "refractive index and optical absorption", "method": {"name": "r²SCAN+rVV10 by independent particles, moved to HSE06's gap, without excitons, local fields, phonons or spin–orbit coupling", "program": "dft", "known_error": "In our tests on 54 crystals with direct gaps over 1.2 eV, it missed the refractive index measured below the gap by 3% on average, while Abbe numbers were about a quarter too high, and absorption near the edge was often only half the measured."}, "notes": ["The onsets share the error of HSE06's gap. In our tests on 31 oxides and halides of Zn, Cd, Ga, In, Ge, Sn or Sb, HSE06's gap was nearly always narrower than the measured one, by 0.55 eV on average.", "The remaining notes are on the crystal's structure and ground state.", "The gap of a halide in r²SCAN+rVV10 is typically 25 to 35% too narrow, by our tests."], "caution": "Some of these results are doubtful; see the notes after them.", "values": {"refractive_index_at_long_wavelengths": 1.84, "electronic_permittivity": 3.4, "refractive_index_at_589_nm": 1.89, "birefringence_at_long_wavelengths": 0.003, "birefringence_at_589_nm": 0.005, "abbe_number": 23, "onset_of_direct_absorption_at_1_per_μm_eV": 3.56, "onset_above_band_gap_eV": 0.32, "onset_of_direct_absorption_at_10_per_μm_eV": 4.81, "direct_absorption_at_589_nm_per_μm": 0, "efficiency_of_an_ideal_solar_cell_0.5_μm_thick_by_direct_absorption_percent": 1.1}, "structure": {"cell": {"a": 7.843, "c": 9.61}, "sites": [["Cs", "1a", 0, 0, 0], ["Cs", "2d", "1/3", "2/3", 0.3303], ["Ca", "1b", 0, 0, 0.5], ["Cd", "2d", "1/3", "2/3", 0.8366], ["Br", "3e", 0.5, 0, 0], ["Br", "6i", 0.1695, 0.8305, 0.6706]], "relaxed_in": "r²SCAN+rVV10", "starting_structure": "a calculated one from the Alexandria database"}, "ground_state": {"method": "r²SCAN+rVV10", "program": "dft", "energy_above_hull_meV_per_atom": 13, "magnetic_order": "none"}, "notes_on_the_results": {"notes": ["Every transition is moved up by 0.57 eV, which makes the least direct gap 3.30 eV, as in HSE06. The band gap in HSE06 is 3.24 eV, and without phonons nothing is absorbed between the two.", "The transition across r²SCAN+rVV10's least direct gap, at Γ, is weak: its Kane energy 2|p|²/m is 0.22 eV, as a mean over polarisations (0.33 across c and 0.00 along c). That is summed over the 2 transitions within about 0.03 eV of the lowest. The first transition at that point whose mean Kane energy is 1 eV or more lies 0.25 eV higher.", "The polarisations' onsets lie close together: their spread, from where one reaches 1 per μm to where all do, is 0.02 eV.", "Up to 10 eV, the mean ε₂, smoothed by 0.1 eV, has peaks of 0.92 at 4.9 eV, 4.7 at 7.1 eV, 4.8 at 8.2 eV and 4.1 at 9.4 eV.", "Spin–orbit coupling, which is left out, narrows the least direct gap by 0.15 eV, and may move the onsets by as much."]}, "run_times": {"this_property": ["HSE06 single point with band energies (15 atoms, 18 k-points, bands at 3 k-points): 16 s on 16 vCPUs (AMD EPYC).", "r²SCAN+rVV10 single point with independent-particle optics (15 atoms, 36 k-points, 163 bands, k·p interpolation between the k-points): 92 s on 4 vCPUs (Intel Xeon).", "r²SCAN+rVV10 single point with independent-particle optics (15 atoms, 36 k-points, 1 k-point for the optics, 41 empty bands): 35 s on 4 vCPUs (Intel Xeon).", "Together these used 13 vCPU-minutes."]}}